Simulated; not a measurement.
{"formula": "ZnVAsO6", "space_group": "P-31c", "property": "refractive index and optical absorption", "method": {"name": "r²SCAN by independent particles, moved to HSE06's gap, without excitons, local fields, phonons or spin–orbit coupling", "program": "dft", "known_error": "In our tests on 54 crystals with direct gaps over 1.2 eV, it missed the refractive index measured below the gap by 3% on average, while Abbe numbers were about a quarter too high, and absorption near the edge was often only half the measured."}, "notes": ["The onsets share the error of HSE06's gap. In our tests on 25 oxides of early transition metals to which it gave 2 to 4 eV, HSE06 missed the measured gap, mostly an edge of absorption, by 0.4 eV on average, and was usually too wide.", "The remaining notes are on the crystal's structure and ground state.", "The gap in r²SCAN is typically 20 to 30% too narrow, by our tests."], "structure": {"cell": {"a": 4.841, "c": 8.911}, "sites": [["Zn", "2b", 0, 0, 0], ["V", "2c", "1/3", "2/3", 0.25], ["As", "2d", "2/3", "1/3", 0.25], ["O", "12i", 0.0069, 0.3661, 0.6368]], "relaxed_in": "r²SCAN", "starting_structure": "a calculated one from the Alexandria database"}, "values": {"refractive_index_at_long_wavelengths": 2.4, "electronic_permittivity": 5.75, "refractive_index_at_589_nm": 2.59, "refractive_index_at_589_nm_by_polarisation": {"across c": 2.66, "along c": 2.44}, "birefringence_at_long_wavelengths": 0.199, "birefringence_at_589_nm": 0.223, "abbe_number": 8.2, "onset_of_direct_absorption_at_1_per_μm_eV": 2.99, "onset_above_band_gap_eV": 0.26, "onset_of_direct_absorption_at_10_per_μm_eV": 3.13, "direct_absorption_at_589_nm_per_μm": 0, "efficiency_of_an_ideal_solar_cell_0.5_μm_thick_by_direct_absorption_percent": 4.3}, "ground_state": {"method": "r²SCAN", "program": "dft", "energy_above_hull_meV_per_atom": 81, "magnetic_order": "none"}, "notes_on_the_results": {"notes": ["Every transition is moved up by 1.06 eV, which makes the least direct gap 2.86 eV, as in HSE06. The band gap in HSE06 is 2.72 eV, and without phonons nothing is absorbed between the two.", "The transition across r²SCAN's least direct gap, at Γ, is forbidden or nearly so: its Kane energy 2|p|²/m is under 0.01 eV. The first transition at that point whose mean Kane energy is 1 eV or more lies 0.90 eV higher.", "The polarisations' onsets lie close together: their spread, from where one reaches 1 per μm to where all do, is 0.05 eV.", "Up to 10 eV, the mean ε₂, smoothed, has peaks of 8.6 at 3.8 eV and 5.4 at 8.1 eV.", "Sunlight (AM1.5G) offers 3.8 mA/cm² above the band gap of 2.72 eV, of which a film 500 nm thick on a mirror, with no reflection at its front, absorbs 2.0. With only the radiative loss of a perfect absorber with that gap, a film's efficiency would be 4.3%."]}, "run_times": {"this_property": ["HSE06 single point with band energies (18 atoms, 75 k-points, bands at 4 k-points): 68 s on 16 vCPUs (Intel Xeon).", "r²SCAN single point with independent-particle optics, 2 runs (18 atoms, 144 k-points): 11 s (1 k-point for the optics, 34 empty bands) and 14 min (55 empty bands) on 4 vCPUs.", "Together these used 76 vCPU-minutes."]}}